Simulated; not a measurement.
{"formula": "MgTi4S8", "space_group": "R-3m", "property": "relaxed structure and formation energy", "method": {"name": "r²SCAN", "program": "dft", "known_error": "On compounds other than oxides and halides in our tests, it missed measured formation enthalpies by 0.06 eV per atom and volumes by 1.6% on average. Its competing phases and elements may have used any of our builds. Put on one zero, their energies agreed within 0.13 meV per atom in nine of ten, but about one magnetic run in fifty ended in another state."}, "notes": ["A learned potential took the relaxation's first steps, and DFT finished it. No distortion of lower symmetry was looked for, except any that an order of spins or orbitals brings, so the crystal may be unstable against one.", "The hull is built from a list of measured and predicted phases of these elements, in the same method. Most of those were relaxed by a learned potential and then loosely by DFT, which in a few left the potential's cell as it was.", "In our tests the cohesive energies of 22 transition metals missed by 0.4 eV per atom on average, and a compound carries its elements' errors in proportion.", "The states at the Fermi level are averaged over about 0.1 eV.", "A label such as Ti1 counts that element's sites, in the structure's order.", "The formation energy is relative to hcp Mg, ω-Ti (lower in r²SCAN than its usual form) and orthorhombic S₈.", "The relaxed crystal is itself among the listed phases, one from the Materials Project.", "Without a U, r²SCAN can turn an insulating sulfide or selenide with moments into a metal, as r²SCAN did GaV₄S₈ in our tests, though most such metals had no gap in HSE06 either.", "r²SCAN can give a metal moments that are too large, or that the real one lacks, and can choose the wrong order."], "structure": {"cell": {"a": 6.849, "c": 18.491}, "sites": [["Mg", "3a", 0, 0, 0], ["Ti", "3b", 0, 0, 0.5], ["Ti", "9d", 0.5, 0, 0.5], ["S", "6c", 0, 0, 0.2425], ["S", "18h", 0.1664, 0.8336, 0.5782]], "relaxed_in": "r²SCAN", "before_relaxation": {"source": "a calculated one from the Materials Project", "space_group": "R-3m", "cell": {"a": 6.842, "c": 18.503}, "sites": [["Mg", "3a", 0, 0, 0], ["Ti", "3b", 0, 0, 0.5], ["Ti", "9d", 0.5, 0, 0.5], ["S", "6c", 0, 0, 0.2425], ["S", "18h", 0.1662, 0.8338, 0.5782]]}}, "values": {"formation_energy_eV_per_atom": -1.572, "energy_above_hull_meV_per_atom": 12, "cohesive_energy_eV_per_atom": 4.96, "band_gap_eV": 0.0, "states_at_fermi_level_per_eV_per_atom": 0.41, "unenhanced_sommerfeld_coefficient_mJ_per_K2_per_mol_of_atoms": 0.97, "density_g_per_cm3": 3.13, "volume_Å3_per_atom": 19.26, "magnetic_order": "ferromagnetic", "kind_of_order_is_decided_in_this_method": true, "net_moment_μB_per_formula_unit": 0.9, "dimensions_of_bonding": 3, "is_polar": false, "nearest_neighbours_Å": {"Ti–S": 2.42, "Mg–S": 2.57}, "neighbours": {"Mg": "6 S at 2.57 Å [MgS₆ octahedron, angles 84 to 96°]", "Ti1": "6 S at 2.45 Å [TiS₆ octahedron]", "Ti2": "6 S (2 at 2.42 and 4 at 2.45 Å) [TiS₆ octahedron]", "S1": "3 Ti at 2.42 Å", "S2": "3 Ti at 2.45 Å and 1 Mg at 2.57 Å"}, "shortest_distances_of_other_pairs_Å": {"Ti–Ti": 3.42, "Mg–Ti": 3.66}, "lowest_mixture_of_other_formulas": [{"formula": "MgTi8S16", "space_group": "P-3m1", "share_of_atoms": 0.641, "formation_energy_eV_per_atom": -1.547, "structure_is_by_analogy": true}, {"formula": "Ti2S3", "space_group": "Cc", "share_of_atoms": 0.256, "formation_energy_eV_per_atom": -1.641, "structure_is_by_analogy": true}, {"formula": "MgS", "space_group": "Fm-3m", "share_of_atoms": 0.103, "formation_energy_eV_per_atom": -1.677, "structure_is_from": "the Materials Project"}], "energy_above_that_mixture_meV_per_atom": 12}, "notes_on_the_results": {"notes": ["Through its 6 S, Mg shares edges with 6 Ti, and corners with 6 Ti. Through its 6 S, Ti1 shares edges with 6 Ti, and corners with 6 Mg. Through its 6 S, Ti2 shares edges with 2 Mg and 6 Ti.", "Another structure of this formula, one from Alexandria in space group C2/m, lies 10 meV per atom below the crystal. That structure has a formation energy of −1.583 eV per atom and 19.3 Å³ per atom, and is listed with 13 atoms in its primitive cell. On its own mesh of k-points, that structure's gap is zero in r²SCAN."]}, "run_times": {"relaxation_and_ground_state": ["The learned potential PET-MAD, first guess at the structure, which DFT may not use (13 atoms): 15 s on 4 vCPUs (AMD EPYC).", "r²SCAN single point, 8 runs (13 atoms): from 9 s (5×5×5 k-mesh, light settings) to 18 s (4×4×4 k-mesh, spin-polarised, light settings) on 4 vCPUs (AMD EPYC), summing to 1.9 min.", "r²SCAN single point, 6 runs (spin-polarised): from 12 s (26 atoms, 75 k-points, light settings) to 31 s (26 atoms, 100 k-points, light settings) on 16 vCPUs (AMD EPYC), summing to 2.0 min.", "r²SCAN relaxation, 2 runs (13 atoms, 196 k-points, spin-polarised, 5 steps): 12 to 15 s each on 16 vCPUs (AMD EPYC).", "r²SCAN single point, 3 runs (26 atoms, spin-polarised): from 46 s (100 k-points, light settings) to 2.7 min (242 k-points) on 16 vCPUs (AMD EPYC), summing to 5.9 min.", "r²SCAN single point with band energies (13 atoms, 8×8×8 k-mesh, bands at 111 k-points, spin-polarised): 19 s on 16 vCPUs (AMD EPYC).", "Together these used 2.5 vCPU-hours."]}}